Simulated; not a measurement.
{"material": "amorphous Sr₀.₆Si₀.₄O₁.₄ on Si", "family": "amorphous insulators on silicon, germanium and other cubic channels", "design": {"channel": "Si", "host": "Sr", "guest": "Si", "share": 0.4, "nitrogen": 0}, "what": "one cell of amorphous Sr₀.₆Si₀.₄O₁.₄", "formula": "Sr27O63Si18", "method": "Quenched from the melt with the learned potential PET-MAD, which also gave the vibrations, and relaxed with its cell in r²SCAN (our DFT code). The gap with vibrations is from one snapshot, so its difference from the gap at rest is noisy. A gap is at Γ. It passes over one filled level for every 20 anions, and up to as many empty ones that are spread over fewer than ten atoms. The optical permittivity is from r²SCAN in VASP.", "check_against_measurements": {"summary": "This method failed its check, against internal photoemission from one group on 12 channels and photoemission from seven groups on silicon. Between channels, a change in the insulator's conduction edge over the channel's valence edge was 0.68 eV off (root mean square), where 0.5 was allowed and predicting no change gives 0.70. A change of insulator was 0.69 eV off for electrons, against 0.64, and 0.87 for holes, against 0.92. Without silica, both were about twice as far off as predicting no change. Against internal photoemission, the conduction edges of insulators other than silica lay 0.5 eV too low on silicon, on average, and 0.5 eV too high on germanium. Barriers for holes were 0.7 eV too high on average, and Al₂O₃'s and HfO₂'s on silicon 0.9 to 2.3 eV too high. Nine of the alloy channels weren't compared, SiGe among them. The channel's gap, which the barrier for electrons subtracts, is unchecked, as are the density, the permittivity and the bonds.", "properties": {}}, "caveats": ["By our own rule, a cell is partly crystallised if its cations' strongest Bragg peak is over half a perfect crystal's. Glassy ones have 0.15 to 0.4 of it, and some lie between.", "The hybrid's gaps of these glasses can miss those of real films by about 2 eV either way. Silica's is 9.9 eV against a measured 8.9 (Afanas'ev and Stesmans, 2000)."], "quench_ps": 14.1, "partly_crystallised": false, "density_g_cm3": 3.793, "optical_permittivity_zz": 2.739, "gap_ev": {"r2scan": 3.744, "hse06": 4.777, "dielectric_dependent_pbe0": 6.537, "dielectric_dependent_pbe0_with_vibrations": 6.263}, "cations": {"Si": {"anions_around": 4.056, "median_bond_angstrom": 1.635}, "Sr": {"anions_around": 6.407, "median_bond_angstrom": 2.578}}, "largest_force_left_ev_angstrom": 0.04, "structure_from_learned_potential": {"lattice_angstrom": [[12.06, 0.0, 0.0], [0.0, 12.06, 0.0], [0.0, 0.0, 12.06]], "sites_fractional": [["O", 0.9313, 0.0643, 0.2503], ["Si", 0.0815, 0.0684, 0.5293], ["O", 0.7511, 0.8885, 0.9315], ["O", 0.1889, 0.3356, 0.7091], ["Sr", 0.8724, 0.9311, 0.084], ["Si", 0.321, 0.5608, 0.3043], ["O", 0.837, 0.465, 0.5728], ["Sr", 0.8718, 0.3134, 0.9862], ["Si", 0.1879, 0.8668, 0.6774], ["O", 0.2544, 0.6665, 0.3531], ["O", 0.9929, 0.6132, 0.1929], ["Sr", 0.5294, 0.3312, 0.9961], ["Sr", 0.988, 0.0519, 0.8076], ["O", 0.9529, 0.1299, 0.0427], ["O", 0.2932, 0.1454, 0.6466], ["O", 0.6708, 0.3859, 0.4373], ["Si", 0.6797, 0.9167, 0.3521], ["Si", 0.8043, 0.4074, 0.4503], ["O", 0.0922, 0.2125, 0.1946], ["O", 0.5973, 0.9188, 0.7753], ["O", 0.4087, 0.5928, 0.1979], ["O", 0.379, 0.1951, 0.4449], ["O", 0.7184, 0.1678, 0.6201], ["O", 0.3, 0.5594, 0.629], ["O", 0.1351, 0.9745, 0.2318], ["Si", 0.9752, 0.5866, 0.0616], ["Sr", 0.0326, 0.4164, 0.2679], ["O", 0.8729, 0.2934, 0.446], ["O", 0.604, 0.2434, 0.1426], ["O", 0.8444, 0.6255, 0.021], ["O", 0.6492, 0.0493, 0.3601], ["O", 0.5151, 0.4294, 0.8057], ["O", 0.4656, 0.0371, 0.5772], ["Sr", 0.6302, 0.8286, 0.5865], ["Sr", 0.9121, 0.7575, 0.859], ["Sr", 0.5727, 0.0619, 0.1678], ["Sr", 0.9337, 0.8585, 0.5717], ["O", 0.4857, 0.8953, 0.0511], ["O", 0.3701, 0.8504, 0.2284], ["O", 0.9684, 0.845, 0.2675], ["Sr", 0.2828, 0.3615, 0.5188], ["O", 0.1363, 0.178, 0.4816], ["Si", 0.3511, 0.681, 0.656], ["Sr", 0.0112, 0.3209, 0.5861], ["O", 0.9748, 0.1041, 0.6051], ["O", 0.0462, 0.6732, 0.9893], ["O", 0.8446, 0.4869, 0.3505], ["O", 0.7151, 0.445, 0.016], ["Sr", 0.5751, 0.2032, 0.4824], ["Si", 0.7177, 0.5785, 0.0479], ["O", 0.2759, 0.6258, 0.0205], ["Sr", 0.3054, 0.4933, 0.8403], ["Sr", 0.1551, 0.7585, 0.1811], ["Si", 0.3226, 0.5336, 0.1025], ["O", 0.0223, 0.9191, 0.943], ["O", 0.2619, 0.8879, 0.0417], ["Sr", 0.191, 0.7741, 0.9043], ["Sr", 0.7122, 0.4932, 0.8052], ["O", 0.3857, 0.4887, 0.3932], ["Si", 0.3675, 0.9235, 0.1156], ["O", 0.7035, 0.6375, 0.5643], ["O", 0.2814, 0.0042, 0.4601], ["Sr", 0.5497, 0.749, 0.1923], ["Sr", 0.2473, 0.1302, 0.2988], ["O", 0.9896, 0.4568, 0.0378], ["O", 0.7806, 0.297, 0.7997], ["O", 0.7469, 0.0831, 0.825], ["Sr", 0.1275, 0.6172, 0.5154], ["Si", 0.3524, 0.0929, 0.5291], ["O", 0.3693, 0.4323, 0.0324], ["O", 0.6911, 0.5979, 0.1776], ["Si", 0.8302, 0.6024, 0.5944], ["O", 0.4639, 0.7089, 0.5892], ["O", 0.0813, 0.795, 0.7193], ["O", 0.1283, 0.966, 0.6074], ["Sr", 0.5168, 0.7749, 0.8963], ["Si", 0.4869, 0.3155, 0.7417], ["Sr", 0.843, 0.6839, 0.3109], ["Si", 0.9659, 0.1759, 0.1708], ["Si", 0.7119, 0.1935, 0.7491], ["Si", 0.7247, 0.946, 0.8144], ["O", 0.8801, 0.2762, 0.1892], ["O", 0.6346, 0.637, 0.9606], ["O", 0.5755, 0.8348, 0.3853], ["Sr", 0.7096, 0.3841, 0.2255], ["Si", 0.2462, 0.2233, 0.7509], ["O", 0.3722, 0.2642, 0.804], ["O", 0.1789, 0.151, 0.8393], ["Sr", 0.3731, 0.8346, 0.4256], ["O", 0.7767, 0.8932, 0.4448], ["O", 0.813, 0.9006, 0.722], ["O", 0.3609, 0.6901, 0.7899], ["O", 0.4795, 0.3362, 0.612], ["Si", 0.0192, 0.9646, 0.2938], ["Sr", 0.8306, 0.1056, 0.4551], ["O", 0.5756, 0.2168, 0.7821], ["O", 0.8509, 0.6168, 0.7261], ["O", 0.2599, 0.776, 0.6002], ["Sr", 0.157, 0.059, 0.0306], ["O", 0.2697, 0.9141, 0.7695], ["O", 0.1094, 0.4378, 0.4601], ["Sr", 0.537, 0.5213, 0.5215], ["Sr", 0.4299, 0.0356, 0.7721], ["O", 0.239, 0.4958, 0.2102], ["O", 0.9218, 0.6669, 0.5181], ["O", 0.3633, 0.0578, 0.1384], ["O", 0.0225, 0.9906, 0.4286], ["O", 0.7099, 0.8868, 0.2231]]}, "structure_after_r2scan": {"lattice_angstrom": [[11.811, -0.245, 0.334], [-0.245, 12.087, -0.177], [0.334, -0.177, 11.914]], "sites_fractional": [["O", 0.9418, 0.0368, 0.2326], ["Si", 0.1087, 0.0707, 0.5268], ["O", 0.7563, 0.9245, 0.9524], ["O", 0.1809, 0.334, 0.7314], ["Sr", 0.8903, 0.8628, 0.0924], ["Si", 0.3179, 0.5605, 0.3164], ["O", 0.8062, 0.4822, 0.5744], ["Sr", 0.8364, 0.2823, 0.9864], ["Si", 0.185, 0.8612, 0.6861], ["O", 0.2601, 0.67, 0.3704], ["O", 0.9897, 0.6765, 0.1131], ["Sr", 0.5149, 0.3325, 0.998], ["Sr", 0.9896, 0.0458, 0.8219], ["O", 0.9598, 0.1262, 0.0289], ["O", 0.2891, 0.1565, 0.6482], ["O", 0.6745, 0.3819, 0.4198], ["Si", 0.6863, 0.9212, 0.3573], ["Si", 0.8054, 0.4127, 0.4491], ["O", 0.0991, 0.1996, 0.1894], ["O", 0.5957, 0.9258, 0.7929], ["O", 0.3974, 0.5928, 0.1974], ["O", 0.3875, 0.1974, 0.4393], ["O", 0.7258, 0.156, 0.6086], ["O", 0.2901, 0.556, 0.6386], ["O", 0.1516, 0.9685, 0.2222], ["Si", 0.9553, 0.5788, 0.0223], ["Sr", 0.0362, 0.3822, 0.3008], ["O", 0.88, 0.3062, 0.4586], ["O", 0.6571, 0.2392, 0.0844], ["O", 0.826, 0.6261, 0.9799], ["O", 0.6689, 0.0537, 0.3414], ["O", 0.5344, 0.4292, 0.8076], ["O", 0.4476, 0.0305, 0.5658], ["Sr", 0.6388, 0.8233, 0.5979], ["Sr", 0.9028, 0.7533, 0.8309], ["Sr", 0.6584, 0.0502, 0.1251], ["Sr", 0.9371, 0.8739, 0.5646], ["O", 0.5154, 0.9067, 0.0728], ["O", 0.3694, 0.8703, 0.24], ["O", 0.9898, 0.8315, 0.2939], ["Sr", 0.278, 0.3642, 0.5294], ["O", 0.1386, 0.1968, 0.4814], ["Si", 0.3482, 0.675, 0.672], ["Sr", 0.0025, 0.3111, 0.6114], ["O", 0.9947, 0.1007, 0.6124], ["O", 0.0331, 0.5881, 0.9044], ["O", 0.863, 0.4878, 0.3493], ["O", 0.6826, 0.4596, 0.0067], ["Sr", 0.5864, 0.1997, 0.4732], ["Si", 0.7002, 0.5892, 0.0455], ["O", 0.2412, 0.6188, 0.0459], ["Sr", 0.2408, 0.497, 0.8569], ["Sr", 0.1808, 0.7601, 0.2003], ["Si", 0.3014, 0.5282, 0.1134], ["O", 0.0277, 0.8969, 0.9431], ["O", 0.2991, 0.8716, 0.0329], ["Sr", 0.1698, 0.7611, 0.9189], ["Sr", 0.7291, 0.4895, 0.8016], ["O", 0.3869, 0.4889, 0.3956], ["Si", 0.3865, 0.9334, 0.1202], ["O", 0.7055, 0.6508, 0.4907], ["O", 0.25, 0.0264, 0.4678], ["Sr", 0.5527, 0.7506, 0.1993], ["Sr", 0.259, 0.1377, 0.2873], ["O", 0.9276, 0.4565, 0.0693], ["O", 0.798, 0.3002, 0.7761], ["O", 0.7481, 0.0975, 0.8259], ["Sr", 0.1227, 0.6213, 0.5366], ["Si", 0.3463, 0.1049, 0.5284], ["O", 0.341, 0.4282, 0.0339], ["O", 0.7054, 0.6023, 0.1806], ["Si", 0.8057, 0.6208, 0.5702], ["O", 0.4747, 0.6977, 0.6181], ["O", 0.0776, 0.777, 0.7164], ["O", 0.1276, 0.9542, 0.6133], ["Sr", 0.4878, 0.7812, 0.9115], ["Si", 0.4942, 0.3201, 0.7405], ["Sr", 0.8421, 0.6842, 0.3143], ["Si", 0.9717, 0.1578, 0.1616], ["Si", 0.7185, 0.1945, 0.7372], ["Si", 0.7251, 0.9593, 0.829], ["O", 0.8796, 0.2445, 0.2078], ["O", 0.6069, 0.6672, 0.0006], ["O", 0.5727, 0.8489, 0.3995], ["Sr", 0.7358, 0.3945, 0.2077], ["Si", 0.2467, 0.2276, 0.7636], ["O", 0.3755, 0.2682, 0.8085], ["O", 0.1846, 0.1461, 0.8507], ["Sr", 0.3738, 0.8544, 0.4387], ["O", 0.7789, 0.9102, 0.4537], ["O", 0.8176, 0.909, 0.7354], ["O", 0.3361, 0.6851, 0.8078], ["O", 0.4832, 0.3358, 0.6099], ["Si", 0.0335, 0.9579, 0.2924], ["Sr", 0.8531, 0.1133, 0.4387], ["O", 0.5796, 0.218, 0.7707], ["O", 0.7737, 0.6604, 0.699], ["O", 0.2728, 0.7756, 0.6125], ["Sr", 0.1749, 0.0412, 0.0232], ["O", 0.2569, 0.9149, 0.7848], ["O", 0.1039, 0.4389, 0.484], ["Sr", 0.5394, 0.5198, 0.5203], ["Sr", 0.4254, 0.0384, 0.7703], ["O", 0.2251, 0.4904, 0.2334], ["O", 0.9244, 0.6755, 0.5209], ["O", 0.3668, 0.0661, 0.1217], ["O", 0.0356, 0.0043, 0.4231], ["O", 0.7281, 0.8661, 0.2352]]}, "run_times": ["r²SCAN and HSE06 on the channel's crystal in our DFT code (8 atoms): 26 s on 16 vCPUs (Intel Xeon).", "melt, quench and vibrations of the glass with PET-MAD, 6 runs (108 atoms): 1,565 to 3,192 s each on 4 vCPUs (AMD EPYC).", "r²SCAN relaxation of the glass in our DFT code, 6 runs (108 atoms): 127 to 496 s each on 16 vCPUs (AMD EPYC, Intel Xeon).", "levels of the glass in our DFT code, once with HSE06 and twice with dielectric-dependent PBE0, 6 runs (108 atoms): 203 to 370 s each on 16 vCPUs (AMD EPYC, Intel Xeon).", "melt and quench of the insulator on the channel with PET-MAD, 10 runs (224 atoms): 616 to 2,102 s each on 16 vCPUs (AMD EPYC, Intel Xeon).", "r²SCAN relaxation of the stack in our DFT code, 10 runs (224 atoms): 123 to 232 s each on 16 vCPUs (AMD EPYC, Intel Xeon)."]}